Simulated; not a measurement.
{"formula": "Li2ZrO3", "space_group": "C2/c", "property": "dielectric response", "method": {"name": "r²SCAN perturbation theory, at 0 K", "program": "dft", "known_error": "In our tests against measurements, in r²SCAN, electronic permittivities under 5, in transition metals' compounds, were typically 10% off (4 crystals), and static ones from 20 to 40 were 16% off (20, mostly measured at room temperature)."}, "notes": ["The indices and the reflectance, at normal incidence, hold well below the gap and above the vibrations, and the polarisability is by Clausius and Mossotti's relation. A single permittivity is a mean over directions, and the single index and the reflectance follow from the mean electronic permittivity. The principal indices are listed lowest first, and the birefringence is their spread.", "Tensors have x along a and y in the plane of a and b, and a Born tensor is that of the atom at its site's listed position, with a row for each direction of the field. An element's sites are numbered in the structure's order.", "The listed frequencies are harmonic, at Γ and transverse, with each degenerate set given once. Stability away from Γ wasn't calculated.", "The remaining notes are on the crystal's structure and ground state.", "The gap in r²SCAN is typically 20 to 30% too narrow, by our tests."], "values": {"static_permittivity": 31.4, "electronic_permittivity": 3.87, "ionic_permittivity": 27.6, "refractive_index": 1.97, "principal_refractive_indices": [1.893, 1.966, 2.039], "birefringence": 0.146, "reflectance_below_the_gap": 0.106, "electronic_polarisability_Å3_per_formula_unit": 7.08, "static_permittivity_tensor": [[37.7, 0, -12.7], [0, 22.2, 0], [-12.7, 0, 34.4]], "electronic_permittivity_tensor": [[3.6, 0, -0.09], [0, 3.87, 0], [-0.09, 0, 4.14]], "born_charges_e": [{"site": "Li1", "mean": 1.1, "tensor": [[1.07, 0, -0.02], [0, 1.21, 0], [-0.01, 0, 1.02]]}, {"site": "Li2", "mean": 1.08, "tensor": [[1.3, 0, 0.07], [0, 0.93, 0], [0.01, 0, 1.01]]}, {"site": "Zr", "mean": 5.19, "tensor": [[4.25, 0, -0.13], [0, 5.28, 0], [-0.08, 0, 6.03]]}, {"site": "O1", "mean": -2.6, "tensor": [[-1.97, 0.89, -0.71], [0.88, -3.1, 1.3], [-0.76, 1.27, -2.73]]}, {"site": "O2", "mean": -2.38, "tensor": [[-2.33, 0.1, 0.39], [0.08, -2.16, 0.64], [0.42, 0.67, -2.67]]}], "infrared_active_frequencies_cm-1": [93, 165, 191, 222, 243, 249, 265, 310, 325, 338, 405, 417, 428, 482, 483, 496, 571, 735], "permittivity_that_each_adds": [8.03, 0.11, 5.16, 1.74, 4.0, 1.96, 3.45, 0.03, 0.06, 0.44, 0.87, 0.03, 0.09, 0.36, 0.48, 0.25, 0.43, 0.06], "other_optical_frequencies_cm-1": [91, 203, 217, 233, 277, 284, 339, 372, 380, 416, 460, 470, 482, 566, 572], "highest_polar_longitudinal_frequency_cm-1": 809}, "measured": ["Measured: static permittivity 14.1 (powder, microwave dielectric measurement)."], "structure": {"cell": {"a": 5.371, "b": 9.034, "c": 5.397, "beta": 112.03}, "sites": [["Li", "4e", 0, 0.2413, 0.25], ["Li", "4e", 0, 0.925, 0.25], ["Zr", "4e", 0, 0.5913, 0.25], ["O", "4c", 0.25, 0.25, 0], ["O", "8f", 0.2309, 0.4243, 0.5127]], "relaxed_in": "r²SCAN", "starting_structure": "a calculated one from the Materials Project"}, "ground_state": {"method": "r²SCAN", "program": "dft", "energy_above_hull_meV_per_atom": 0, "magnetic_order": "none"}, "notes_on_the_results": {"notes": ["Of the 27.6 that the ions add to the mean permittivity, 8.03 comes from the vibration at 93 cm⁻¹ (kinetic energy 87% Li), 5.16 from that at 191 cm⁻¹ (62% O and 33% Li) and 4.00 from that at 243 cm⁻¹ (66% O and 28% Zr). The polar vibrations' mean frequency, weighted by what each adds and taken over inverse squares, is 147 cm⁻¹.", "The lowest optical vibration's kinetic energy is 52% Li and 41% Zr, and the highest one's 100% O.", "The structure's symmetry forbids piezoelectricity."]}, "run_times": {"this_property": ["r²SCAN DFPT Γ-point phonons, permittivity and Born charges with their ground state (12 atoms, 84 k-points, further k-points of its own for the field's response): 11 s on 16 vCPUs (AMD EPYC)."]}}